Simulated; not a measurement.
{"formula": "Fe3Pd6Pt", "space_group": "P2_1/m", "property": "Bader charges", "method": {"name": "r²SCAN, with Bader's analysis of the density", "program": "our DFT code", "known_error": "In our tests on over 100 crystals, our DFT code's and VASP's mean charges of an element differed by 0.01 e in the median, and by about 0.3 e at most, in perchlorates, where our DFT code's match a calculation with all the electrons."}, "notes": ["Sites are numbered by element in the order of the structure's list, and are given only where an element's atoms differ by 0.05 e or more.", "A Bader charge is not an oxidation state: in a salt it's usually smaller, and in an alloy it also counts how the atoms share the space.", "Our own script averages the atoms' charges, and gives any maximum of the density on a bond between two like atoms of a non-metal or metalloid to those atoms.", "Electrons between the atoms, as in an electride, count as an atom's unless the density has a maximum there.", "The values leave out spin–orbit coupling.", "The remaining notes are on the crystal's structure and ground state.", "r²SCAN puts the magnetic metals Cr, Fe and Co too low in energy beside many of their compounds, so one that has been made can seem unstable, most of all where that element is among its competing phases.", "r²SCAN can give a metal moments that are too large, or that the real one lacks, and can choose the wrong order."], "structure": {"cell": {"a": 7.211, "b": 4.468, "c": 9.593, "beta": 111.05}, "sites": [["Fe", "2e", 0.0809, 0.25, 0.2256], ["Fe", "2e", 0.2914, 0.25, 0.0205], ["Fe", "2e", 0.6813, 0.25, 0.6146], ["Pd", "2e", 0.0811, 0.25, 0.7307], ["Pd", "2e", 0.3004, 0.25, 0.5262], ["Pd", "2e", 0.465, 0.25, 0.3137], ["Pd", "2e", 0.4951, 0.25, 0.8336], ["Pd", "2e", 0.6959, 0.25, 0.129], ["Pd", "2e", 0.8948, 0.25, 0.9272], ["Pt", "2e", 0.8914, 0.25, 0.4305]], "relaxed_in": "r²SCAN", "starting_structure": "a calculated one from the Alexandria database"}, "values": {"mean_charges_e": {"Fe": 0.79, "Pd": -0.33, "Pt": -0.39}, "charges_of_unlike_sites_e": {"Pd1": -0.29, "Pd2": -0.28, "Pd3": -0.39, "Pd4": -0.26, "Pd5": -0.29, "Pd6": -0.47}, "mean_basin_volumes_Å3": {"Fe": 10.8, "Pd": 15.8, "Pt": 17.1}}, "ground_state": {"method": "r²SCAN", "program": "our DFT code", "energy_above_hull_meV_per_atom": 68, "magnetic_order": "ferromagnetic"}, "run_times": {"this_property": ["Our DFT code, r²SCAN single point with Bader charges (20 atoms, 320 k-points, spin-polarised): 2.8 min on 16 vCPUs (Intel Xeon)."]}}